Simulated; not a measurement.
{"formula": "CdZn3Se4", "space_group": "Amm2", "property": "large polarons", "method": {"name": "r²SCAN+rVV10, by Fröhlich's model and Feynman's solution of it, from the band masses, the Born charges and the vibrations at Γ, with the response to a field in r²SCAN", "program": "dft", "known_error": "In our tests on six simple semiconductors and halides, the electrons' coupling lay within 20% of the value that follows from measurements in five (listed by Devreese, arXiv:cond-mat/0004497) and was half of it in CuCl (whose measured phonon we took from memory), and holes, edges of d or f bands and compounds of Pb, Bi or Po weren't tested."}, "notes": ["Spin–orbit coupling is left out. Where an edge is made of the levels of Se, other than s levels, it can change that carrier's mass severalfold, and the other values change with the mass.", "Masses are in electron masses, at the polar phonons' energy from each band edge, and α is the Fröhlich coupling. The model leaves out short-range forces, which can trap a carrier whatever its α.", "The remaining notes are on the crystal's structure and ground state.", "The gap in r²SCAN+rVV10 is typically 20 to 30% too narrow, by our tests."], "caution": "Some of these results are doubtful; see the notes after them.", "values": {"electron_frohlich_coupling": 0.375, "electron_polaron_binding_meV": 11, "electron_polaron_mass_m_e": 0.13, "hole_frohlich_coupling": 0.81, "hole_polaron_binding_meV": 24, "hole_polaron_mass_m_e": 0.56, "mean_longitudinal_polar_phonon_meV": 29}, "structure": {"cell": {"a": 4.057, "b": 8.147, "c": 11.548}, "sites": [["Cd", "2a", 0, 0, 0], ["Zn", "2a", 0, 0, 0.4969], ["Zn", "4e", 0.5, 0.2486, 0.2477], ["Se", "2b", 0.5, 0, 0.3722], ["Se", "2b", 0.5, 0, 0.8606], ["Se", "4d", 0, 0.2381, 0.6284]], "relaxed_in": "r²SCAN+rVV10", "starting_structure": "a calculated one from the Materials Project"}, "ground_state": {"method": "r²SCAN+rVV10", "program": "dft", "energy_above_hull_meV_per_atom": 19, "magnetic_order": "none"}, "notes_on_the_results": {"notes": ["ε∞ is 6.47 and ε₀ is 9.61, and 1/ε∞ − 1/ε₀, as a mean over directions, is 0.0506. The longitudinal polar modes that screen most lie at about 30 meV.", "Electrons, at Γ: the conductivity mass is 0.12, and α uses ⟨√m⟩² = 0.12. Summed over the polar modes, α is 0.38, and with a mean phonon of 29 meV the length √(ħ/2mω) is 33.4 Å. The polaron is bound by 11.0 meV, and its mass is 0.13.", "Holes, at Γ: the conductivity mass is 0.45, and α uses ⟨√m⟩² = 0.55. Summed over the polar modes, α is 0.81, and with a mean phonon of 29 meV the length √(ħ/2mω) is 15.4 Å. The polaron is bound by 23.9 meV, and its mass is 0.56. With the band's anisotropy, the coupling adds to the polaron's mass, to first order, as α = 1.18 would in a round band. By direction and band, the masses run from about 0.11 to 3.0 or more, so one mass stands for them only roughly.", "Each band within 0.12 eV of an edge is calculated out to 0.4 Å⁻¹ from it, and interpolated smoothly between the calculated directions. The conductivity mass is from the carriers' mean squared speed in those bands, by Boltzmann's weights. Their kT is set to two fifths of the phonons' energy, so that a parabolic band's current would be carried at that energy.", "For the coupling and the range of masses, a band is taken as a parabola in each direction, which understates α and the polaron's mass where it flattens further out. Where it doesn't reach the phonons' energy, the parabola is fitted where it comes nearest to that, and is rough. In the coupling, a split-off band counts by its Boltzmann factor at 300 K, or is left out if it's over 0.04 eV away and flat in some direction. A polaron's mass is the conductivity mass times the factor that Feynman's whole solution gives for the ellipsoid that best fits its band.", "With so narrow a calculated gap, ε∞ and a light band's mass can be far off, and the polarons' values with them.", "The remaining notes are on the crystal's structure and ground state.", "Another structure of this formula, one from the Materials Project in space group P-43m, lies 6 meV per atom below the crystal."]}, "run_times": {"this_property": ["r²SCAN+rVV10 finite-difference Γ-point phonons with their ground state (8 atoms, 120 k-points): 2.1 min on 16 vCPUs (AMD EPYC).", "r²SCAN DFPT permittivity and Born charges with their ground state (8 atoms, 120 k-points, 528-point k-mesh for the density and further k-points of its own for the field's response): 59 s on 16 vCPUs (AMD EPYC).", "r²SCAN+rVV10 single point with band energies (8 atoms, 54 k-points, bands at 56 k-points): 17 s on 4 vCPUs (AMD EPYC).", "Together these used 50 vCPU-minutes."]}}